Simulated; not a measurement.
{"formula": "Sr2RuO4", "space_group": "I4_1/acd", "property": "magnetic ground state among collinear orders", "method": {"name": "r²SCAN", "program": "dft", "known_error": "On oxides and halides that come out as metals without a U in our tests, it told rightly whether a magnet has a net moment or is an antiferromagnet in 25 of 44, and gave moments to 32 of 38 that have no magnetic order. Its competing phases and elements may have used one too. Put on one zero, their energies agreed within 0.13 meV per atom in nine of ten, but about one magnetic run in fifty ended in another state."}, "notes": ["The moments are spins alone, and a site's is that within a sphere whose radius is about 0.4 of its atom's shortest bond. That holds only a third to three quarters of a 4d or 5d ion's spin.", "A label such as O1 counts that element's sites, in the structure's order.", "Without a U, r²SCAN can turn an insulating oxide or halide with moments into a metal.", "r²SCAN can give a metal moments that are too large, or that the real one lacks, and can choose the wrong order."], "caution": "Some of these results are doubtful; see the notes after them.", "values": {"magnetic_order": "antiferromagnetic", "kind_of_order_is_decided_in_this_method": false, "net_moment_μB_per_formula_unit": 0.0, "site_moments_μB": {"Ru": [1.1, -1.1], "O1": [0.03, -0.03], "O2": [0.2, -0.2]}, "list_of_orders": [{"order": "parallel spins", "energy_meV_per_magnetic_atom": 0}, {"order": "the ground state's order (spins opposed in none of the Ru–Ru pairs at 3.87 Å, none at 5.47 Å and half at 6.98 Å)", "energy_meV_per_magnetic_atom": 1.1}, {"order": "spins opposed in none of the Ru–Ru pairs at 3.87 Å, none at 5.47 Å and all at 6.98 Å", "energy_meV_per_magnetic_atom": 2.0}, {"order": "spins opposed in 1/4 of the Ru–Ru pairs at 3.87 Å, half at 5.47 Å and 1/4 at 6.98 Å", "energy_meV_per_magnetic_atom": 24}, {"order": "spins opposed in all of the Ru–Ru pairs at 3.87 Å, none at 5.47 Å and half at 6.98 Å (0.9 μB on Ru)", "energy_meV_per_magnetic_atom": 166}]}, "structure": {"origin_choice": 2, "cell": {"a": 5.468, "c": 25.71}, "sites": [["Sr", "16d", 0, 0.25, 0.051], ["Ru", "8a", 0, 0.25, 0.375], ["O", "16d", 0, 0.25, 0.2947], ["O", "16f", 0.2168, 0.4668, 0.125]], "relaxed_in": "r²SCAN", "starting_structure": "a calculated one from the Alexandria database"}, "ground_state": {"method": "r²SCAN", "program": "dft", "energy_above_hull_meV_per_atom": 0}, "notes_on_the_results": {"notes": ["By their coarse meshes of k-points, the list's energies can be several meV off.", "The magnetic order is undecided, since the lowest states are too close to rank with confidence. One of them has a net moment of 2.0 μB per formula unit, and the values are for another. Spins are parallel out to 5.47 Å, and opposed in half of the Ru–Ru pairs at 6.98 Å and in none at 7.73 Å. The spins form (001) layers 6.4 Å apart, two up and two down. The pairs that O bridges at over 140° are Ru–O–Ru at 3.87 Å (165°), all parallel.", "This is the lowest state found from ten collinear starts. The list's distances and energies, per Ru, are from rougher runs with fewer k-points, on the structure relaxed from parallel spins. With the full k-points, and relaxed only where that promised a gain, this state lies 1.6 meV per Ru below parallel spins. Relaxing this order promised next to no gain, so its structure is the one to which the parallel start relaxed. The list leaves out further states, from +68 up.", "The ground state leaves out spin–orbit coupling, which is strong on Ru, and can change or remove the moments, and with them the order and any gap."]}}